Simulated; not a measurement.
{"film": "amorphous In–Ga–Zn oxide (In:Ga:Zn = 3:1:2)", "defect": "one added H", "method": "Plane-wave PAW DFT in VASP 6.6.1, with the potentials In_d, Ga_d_GW, Zn, O and H, at 450 eV, in a periodic amorphous cell of about 72 metal atoms, made self-consistent at the one k-point (¼, ¼, ¼). Each run begins with a rough one in PBEsol, which in a charged cell gives a BRMIX warning, as it starts from neutral atoms. Every run is a single point at a structure that r²SCAN relaxed in our DFT code, in a cell that a learned potential had quenched. A defect's structure is a minimum from a search about one site. It needn't be the lowest there, nor its charge the stable one. The cell has one defect for about 100 O, and a uniform background cancels any charge. Its O are matched to the perfect film's by the least movement, which also names any vacant site, and a distance from the defect is from the nearest of that site and its H. The O K edge is the absorption of X-rays by one O's 1s electron, in the dipole approximation, as the mean of three polarisations. The cell is made self-consistent, without spin, with a whole 1s electron or half of one taken from that O and from the cell, in the meta-GGA r²SCAN or LAK. With that density held, the empty levels are found at four special k-points. A line's energy is its level, plus the cost in total energy of the whole hole in the same functional, plus one constant for each method, which puts crystalline ZnO's highest peak at 537.6 eV, the median of seven published spectra, which span 1.1 eV. Lines are Gaussians, 1 eV wide at half height, and there are no vibrations or excitations of a second electron. Everything is for 528 to 548 eV. The edge is where the cross-section first reaches 0.25 Mb, the mean energy is weighted by it, and a peak is a maximum that stands out by 3% of the highest. An initial-state shift is the depth of r²SCAN's 1s level with no hole, less the mean in the perfect cell. For that, the levels of the half of the atoms that lie furthest from the defect are aligned with the perfect cell's. The O is the hydroxyl's, or at a vacancy the one within 4 Å whose level the vacancy changes most, up or down. It's compared with the O at the same site of the perfect film. A film's spectrum would be the mean over all its O. The initial-state shifts aren't corrected for the charged defect's periodic images or background. In, Ga and Zn count as bonded to O within 2.65, 2.35 and 2.5 Å, and to H within 2.45, 2.2 and 2.25, and H to O within 1.3.", "film's_making": "The film is modelled by 7 cubic, periodic and stoichiometric cells of 168 atoms, with no surface and no hydrogen of their own. A learned potential cooled each from a melt, at 10 K/ps from 1,900 to 700 K, at no pressure. 1 more of this film's cells was dropped for beginning to crystallise. r²SCAN relaxed the cells to zero pressure, though a cube keeps a shear stress of about 1 GPa, and aged them: it put a vacancy (neutral, and +2) or a proton at each O, or a hydride beside each metal atom, relaxed, undid that and relaxed again, and kept any form that was over 0.04 eV lower with no O–O or metal–metal bond. A wider search can still find lower ones. A sputtered or ALD film isn't made so, and its structure may differ.", "known_errors": "At three sites in r²SCAN with a whole hole, a 3×3×3 mesh in place of the four k-points changed the cross-section by 1% on average, and moved the edge and peaks by at most 0.1 eV, though a faint peak can come or go. No larger cell was tried, and no second code has repeated a spectrum.", "lab_check": "Six measured peaks of crystalline β-Ga₂O₃, In₂O₃ and Mg(OH)₂ were compared with our nearest ones. On the scale that we had fixed beforehand, from the highest peaks of ZnO and MgO, r²SCAN's with a whole hole were 1.0 eV off on average, or 30% of the peaks' spacing, which misses our bar of 15%. That matched different peaks of MgO, so after seeing the spectra we set the scale here on ZnO alone. On it the miss is 0.5 eV (15%) with a whole hole in either functional, which is no fresh test. Half a hole does as well on the oxides, but gives no separate first peak in the hydroxide. The heights weren't checked, and we found no measured spectrum of a film like these or of a defect.", "series": "O K edges: added H atoms in amorphous In–Ga–Zn oxide (In:Ga:Zn = 3:1:2)", "cell": {"name": "cell 5, site 165", "atoms_with_no_defect": "In36 Ga12 Zn24 O96", "side_Å": 13.01, "film's_density_g/cm³": 6.19}, "charge": "+1", "hydrogen_is": "a hydroxyl", "atoms_within_4_Å_of_the_defect_or_described_below,_by_their_numbers_in_this_cell,_xyz_in_Å": "H 168: 0.00 0.00 0.00; O 105: 0.52 0.84 -0.02; O 109: -1.27 -1.19 -0.21; In 20: -2.11 -0.11 1.35; Zn 64: 2.36 0.49 -0.74; Zn 60: -0.05 1.42 -2.10; Ga 37: 0.37 2.16 1.53; O 149: -0.79 1.02 2.46; O 124: -0.72 -0.45 -2.77; O 136: -0.33 -2.15 2.00; Ga 43: -0.60 -2.89 0.29; O 165: 2.52 -1.60 0.82; Ga 44: 1.46 -1.75 2.35; O 147: 0.51 -2.98 -1.39; O 101: 1.86 2.15 -1.84; O 121: 2.56 -0.90 -2.09; In 3: -2.52 -1.47 -1.82; O 114: -1.79 2.38 -1.89; O 107: -3.41 1.07 0.31; In 29: 0.90 -1.70 -3.07; O 150: -0.08 3.63 0.18; O 112: 1.67 -0.21 3.29; O 80: 2.21 2.77 1.42", "O": "atom 105", "is": "a hydroxyl's O", "neighbours_(and_how_many_O_each_metal_has)": "Zn at 2.01 Å (4 O), Ga at 2.04 Å (5 O), Zn at 2.23 Å (5 O); H at 0.987 Å", "from_the_defect_Å": 0.99, "in_the_perfect_film": "Ga at 1.90 Å (5 O), Zn at 1.99 Å (4 O), Zn at 2.08 Å (5 O), In at 2.48 Å (6 O)", "moved_from_there_Å": 0.4, "initial-state_shift_in_r²SCAN_eV": 0.76, "of_which_the_change_from_the_perfect_film_eV": 0.98, "absorption_in_the_perfect_film": {"cross-section_in_Mb_at_every_0.5_eV_from_528_eV": {"r²SCAN, whole hole": "0.00 0.00 0.00 0.00 0.00 0.02 0.05 0.11 0.20 0.35 0.61 0.96 1.23 1.26 1.17 0.88 0.69 0.73 0.75 0.71 0.64 0.61 0.64 0.58 0.48 0.43 0.40 0.40 0.40 0.39 0.37 0.34 0.33 0.34 0.36 0.41 0.45 0.46 0.46 0.46 0.46", "r²SCAN, half a hole": "0.00 0.00 0.00 0.01 0.02 0.05 0.09 0.14 0.21 0.33 0.53 0.80 1.02 1.24 1.35 1.10 0.97 0.95 0.91 0.86 0.79 0.82 0.85 0.74 0.61 0.52 0.50 0.51 0.51 0.48 0.44 0.42 0.41 0.41 0.45 0.49 0.51 0.52 0.51 0.52 0.51", "LAK, whole hole": "0.00 0.00 0.00 0.00 0.00 0.02 0.05 0.12 0.21 0.36 0.63 1.00 1.26 1.26 1.11 0.81 0.65 0.70 0.71 0.67 0.61 0.58 0.61 0.55 0.46 0.42 0.39 0.39 0.40 0.38 0.36 0.33 0.32 0.33 0.35 0.41 0.45 0.46 0.46 0.45 0.44"}, "peaks_in_eV_(and_Mb)": {"r²SCAN, whole hole": "534.3 (1.27), 536.8 (0.75)", "r²SCAN, half a hole": "534.9 (1.36), 538.8 (0.85)", "LAK, whole hole": "534.2 (1.28), 536.8 (0.72)"}, "edge_eV": {"r²SCAN, whole hole": 532.2, "r²SCAN, half a hole": 532.19, "LAK, whole hole": 532.17}, "mean_energy_eV": {"r²SCAN, whole hole": 538.61, "r²SCAN, half a hole": 538.84, "LAK, whole hole": 538.57}}, "absorption_with_the_defect": {"cross-section_in_Mb_at_every_0.5_eV_from_528_eV": {"r²SCAN, whole hole": "0.00 0.00 0.00 0.00 0.00 0.00 0.00 0.00 0.01 0.04 0.10 0.18 0.31 0.50 0.71 0.97 1.17 1.19 1.07 1.07 1.15 1.04 0.83 0.71 0.77 0.87 0.85 0.83 0.80 0.71 0.57 0.43 0.32 0.26 0.25 0.27 0.29 0.31 0.32 0.33 0.35", "r²SCAN, half a hole": "0.00 0.00 0.00 0.00 0.00 0.00 0.00 0.01 0.03 0.07 0.12 0.18 0.28 0.39 0.56 0.74 0.90 1.02 0.95 0.93 1.02 1.05 0.92 0.80 0.87 0.96 1.02 1.15 1.27 1.18 0.95 0.69 0.47 0.39 0.36 0.35 0.37 0.38 0.38 0.39 0.41", "LAK, whole hole": "0.00 0.00 0.00 0.00 0.00 0.00 0.00 0.00 0.01 0.04 0.10 0.17 0.29 0.48 0.70 0.98 1.21 1.22 1.08 1.05 1.13 1.02 0.80 0.67 0.71 0.82 0.81 0.78 0.76 0.70 0.59 0.45 0.34 0.27 0.25 0.26 0.29 0.31 0.32 0.33 0.35"}, "peaks_in_eV_(and_Mb)": {"r²SCAN, whole hole": "536.3 (1.20), 538.0 (1.15), 540.6 (0.88)", "r²SCAN, half a hole": "536.5 (1.02), 538.3 (1.06), 542.0 (1.27)", "LAK, whole hole": "536.2 (1.25), 538.0 (1.13), 540.7 (0.83)"}, "edge_eV": {"r²SCAN, whole hole": 533.8, "r²SCAN, half a hole": 533.87, "LAK, whole hole": 533.87}, "mean_energy_eV": {"r²SCAN, whole hole": 539.47, "r²SCAN, half a hole": 540.15, "LAK, whole hole": 539.47}}, "change_from_the_perfect_film_eV": {"edge": {"r²SCAN, whole hole": 1.61, "r²SCAN, half a hole": 1.68, "LAK, whole hole": 1.7}, "mean energy": {"r²SCAN, whole hole": 0.86, "r²SCAN, half a hole": 1.31, "LAK, whole hole": 0.9}}, "run_times": ["r²SCAN ground state, with core levels and field gradients, in VASP, 2 runs (168 to 169 atoms): 627 to 677 s each on 16 vCPUs (AMD EPYC, Intel Xeon).", "r²SCAN single point with a core hole, and its absorption at that density, in VASP, 2 runs (168 to 169 atoms): 2,785 to 3,670 s each on 16 vCPUs (AMD EPYC, Intel Xeon).", "r²SCAN single point with half a core hole, and its absorption at that density, in VASP, 2 runs (168 to 169 atoms): 2,208 to 2,631 s each on 16 vCPUs (AMD EPYC).", "LAK single point with a core hole, and its absorption at that density, in VASP, 2 runs (168 to 169 atoms): 2,071 to 2,538 s each on 16 vCPUs (AMD EPYC, Intel Xeon).", "LAK ground state, with core levels and field gradients, in VASP, 2 runs (168 to 169 atoms): 633 to 985 s each on 16 vCPUs (AMD EPYC, Intel Xeon)."]}